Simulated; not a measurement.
{"property": "XPS core-level shifts at a defect", "host": "rhombohedral LaAlO₃", "formula": "LaAlO3", "space_group": "R-3c", "defect": "Mg on a site of Al next to Sr on a site of La", "symbol": "Mg_Al–Sr_La(0)", "charge": 0, "series": ["Core-level shifts of Sr in rhombohedral LaAlO₃", "Core-level shifts of Mg in rhombohedral LaAlO₃", "Core-level shifts of the host's atoms around a guest on a site of Al next to Sr on a site of La in rhombohedral LaAlO₃"], "method": "Every value is calculated by DFT, and not measured, in the plane-wave PAW program VASP 6.6.1. The cell has 160 sites, on a lattice from r²SCAN in our DFT code, with one mean-value k-point, a cutoff of 410 eV and the PAW files Al_GW, La, Mg_GW, O and Sr_sv. The start is the lowest state of this charge in an earlier search of many sites, shapes and spins, in r²SCAN and HSE06. Its relaxation is in the meta-GGA r²SCAN, as a closed shell. That state's bonds, charges and core levels are used to choose at most three atoms, within 5.5 Å of the defect. On that structure, r²SCAN, the screened hybrid HSE06 and the GGA PBEsol give each one's binding energy as the difference of two total energies (ΔSCF), without and with a whole core hole. Its electron leaves the cell, the valence electrons relax, and the atoms and the other core electrons are held. The hole has no spin, and there is no spin–orbit coupling. Such an energy holds a constant of the PAW file, so only its shift is given, from a reference in the same supercell. Our own code aligns each cell with the perfect one by its far atoms' core levels, and takes out the potential of a charged defect's images, as Kumagai and Oba's point charges (Phys. Rev. B 89, 195205) in the crystal's calculated static permittivity. Bader charges are from critic2, with the smooth valence density summed in the whole density's basins, so they can differ from all-electron ones. The warm-ups start from neutral atoms' density, which in a charged cell draws a harmless warning from VASP's mixer (BRMIX).", "definitions": "A positive shift is to a higher binding energy. It's that between two peaks of one sample, with one Fermi level, in the limit of few defects. A defect that moves the Fermi level also moves all the peaks together, which isn't counted. A charged defect's own potential is counted, with no screening by free carriers or by a nearby defect of the other sign. The initial-state part is from the Kohn–Sham core level in the ground state, and the screening part is the rest, which is negative where the electrons screen the hole better than at the reference. The final state is the one that an SCF with a closed shell reached, and there are no satellites, widths or intensities. Few atoms lie beside a dilute defect, so a shift doesn't show that its peak could be seen. A small v is a vacancy.", "lab_check": "This method missed its lab check, whose mark was a mean miss of 25%. On 36 shifts of a host's atom with one or two known bonds changed, r²SCAN's mean miss was 0.63 eV, or 56% of the measured shifts' mean size (59% in HSE06 and 52% in PBEsol). Of the 34 that were measured at 0.3 eV or more, it gave 33 the right sign and 1 almost no shift, but it gave the smaller shift of Si–H in silicon the wrong sign. All are lines of O, C, Si, Ge or As, so no metal's line was checked, and none was measured at a lone defect in a bulk crystal. They are of the same bond at a surface, at an interface or in a film, where its strain, screening and charge differ. Our shift was too large in 13 of the 14 where our defect was charged (mostly O–H), and too small in 15 of the 22 where it was neutral. On 6 shifts between two forms of a guest, mostly in heavily doped or implanted samples, r²SCAN's mean miss was 2.55 eV (89%), with every sign right. Most of that miss is from two shifts in SiO₂ between forms of opposite charge, which it made about 2.5 times too large.", "known_error": "In our tests in r²SCAN, a cell about twice as large moved 35 shifts at 16 charged defects by a mean 0.02 eV (1.5% of their mean size) and at most 0.08, and 12 shifts at 6 neutral ones by a mean 0.04 eV (6%) and at most 0.15, at a deep defect in silicon. A cutoff of 600 eV with harder PAW files for the light elements moved 20 shifts by a mean 0.01 eV (0.7%). Like atoms' core levels in the perfect cells differ by up to 0.04 eV, and mostly by under 0.01, so a shift of under 0.1 eV means little. Searching 61 defects again, with three times the random moves, found a lower state at 7 of their 183 stable charges (4%).", "notes": ["A list of an atom's neighbours stops at twelve or fourteen, and may skip mere contacts, so more atoms can lie within its range of lengths.", "In our test on one pair of gas molecules, the frozen core of this PAW file for Mg made the Mg 2p shift 13% larger than all-electron ΔSCF's in PySCF."], "lines": [{"line": "Sr 3d", "atom": "Sr1", "which": "the defect's own Sr", "neighbours_in_r²SCAN": "12 O at 2.58 to 2.89 Å and 2 Al at 3.24 to 3.25 Å", "Bader_charge_in_r²SCAN_e": 1.61, "against": "the line of Sr_La(-1) in the same crystal", "shift_eV": {"r²SCAN": 0.42, "HSE06": 0.44, "PBEsol": 0.4}, "agreement_between_methods": "The three methods agree on the sign. They span 0.04 eV, or 10% of their mean size.", "parts_in_r²SCAN_eV": {"initial_state": 0.41, "screening": 0.01}, "alignment_and_images_included_in_r²SCAN_eV": 0.1, "reference_sites_in_r²SCAN": [{"neighbours": "12 O at 2.58 to 2.87 Å and 2 Al at 3.27 Å", "Bader_charge_e": 1.61}]}, {"line": "Mg 2p", "atom": "Mg2", "which": "the defect's own Mg", "neighbours_in_r²SCAN": "6 O at 1.96 to 2.19 Å", "Bader_charge_in_r²SCAN_e": 1.66, "against": "the line of Mg_Al(-1) in the same crystal", "shift_eV": {"r²SCAN": 0.51, "HSE06": 0.53, "PBEsol": 0.49}, "agreement_between_methods": "The three methods agree on the sign. They span 0.04 eV, or 8% of their mean size.", "parts_in_r²SCAN_eV": {"initial_state": 0.49, "screening": 0.02}, "alignment_and_images_included_in_r²SCAN_eV": 0.03, "reference_sites_in_r²SCAN": [{"neighbours": "6 O at 2.00 Å", "Bader_charge_e": 1.66}]}, {"line": "O 1s", "atom": "O8", "which": "the O whose bonds the defect changes most, or one of several such, which is on or near a site of its own, 2.2 Å from the nearest part of the defect", "neighbours_in_r²SCAN": "1 O at 1.54 Å, 1 Al at 1.89 Å, 1 Mg at 2.19 Å, 3 La at 2.57 to 3.06 Å and 1 Sr at 2.85 Å", "Bader_charge_in_r²SCAN_e": -0.85, "against": "the line of O in the perfect crystal", "note": "With the hole the lowest empty level lies only 0.04 eV in r²SCAN above the highest filled one, at this k-point, and the far atoms feel only part of the charge that they do of a hole in the perfect crystal (57% in r²SCAN). So some charge may have fallen towards that hole, or another final state may lie close by, and this shift is less sure.", "shift_eV": {"r²SCAN": 2.59, "HSE06": 3.08}, "no_value": {"PBEsol": "With the core hole, the far atoms feel about half of the usual charge or less, by a rough test of ours. So unless a filled defect level is only polarised, the valence band may have given the defect much of an electron, leaving a hole spread over the cell, whose energy this cell can't give."}, "agreement_between_methods": "The two methods agree on the sign. They span 0.49 eV, or 17% of their mean size.", "parts_in_r²SCAN_eV": {"initial_state": 3.2, "screening": -0.61}, "alignment_and_images_included_in_r²SCAN_eV": -0.13, "reference_sites_in_r²SCAN": [{"neighbours": "2 Al at 1.90 Å and 4 La at 2.52 to 2.85 Å", "Bader_charge_e": -1.55}]}], "structure_in_r²SCAN": {"shape": "One Sr lies on a 12-fold site of La, with 12 O at 2.58 to 2.89 Å. One Mg lies on a 6-fold site of Al, with 6 O at 1.96 to 2.19 Å. Those two atoms are 3.38 Å apart. Of the host's other atoms, these have drawn together: O–O from 2.68 to 1.54 Å. Of the host's other atoms, these have drawn apart: Al–O from 1.90 to 2.58 Å.", "largest_force_eV_per_Å": 0.03, "triplet_above_the_closed_shell_at_this_structure_and_k_point_eV": 2.78, "nearest_and_most_shifted_atoms": {"columns": "atom, x, y and z (Å from the defect's middle), Bader charge (e), and initial-state shift (eV; Mg 2p, O 1s and Sr 3d) from its own site in the perfect crystal, or for one of the defect's own atoms from its reference", "rows": ["Sr1 -1.383 -0.797 -0.550 +1.61 +0.41", "Mg2 1.383 0.797 0.551 +1.66 +0.49", "O3 1.545 2.372 1.711 -1.52 -0.32", "O4 2.857 1.421 -0.597 -1.52 -0.47", "O5 0.043 1.718 -0.587 -1.52 -0.34", "O6 -0.082 0.011 1.636 -1.53 -0.30", "O7 2.659 -0.267 1.652 -1.52 -0.28", "O8 1.438 -0.834 -0.914 -0.85 +3.20", "O9 -2.656 1.452 -0.537 -1.57 -0.15", "O10 -2.650 -3.050 -0.529 -1.57 -0.21", "O11 -2.787 -1.462 -2.755 -1.56 -0.12", "O12 -1.210 0.760 -2.753 -1.56 -0.09", "O13 -2.786 -0.142 1.680 -1.56 -0.13", "O14 -1.198 -2.405 1.698 -1.56 -0.19", "O15 -0.092 -1.827 -2.776 -1.56 -0.12", "O16 -4.190 -0.796 -0.535 -1.56 -0.03", "O17 2.324 -1.130 -2.138 -0.83 +3.27", "O18 1.588 -3.886 -2.767 -1.57 +0.31"]}, "references": {"Mg_Al(-1)": "One Mg lies on a 6-fold site of Al, with 6 O at 2.00 Å.", "Sr_La(-1)": "One Sr lies on a 12-fold site of La, with 12 O at 2.58 to 2.87 Å."}, "primitive_cell_Å": ["-2.6844 1.5498 4.3704", "-2.6844 -1.5498 -4.3704", "0.0000 -3.0997 4.3704"], "supercell_matrix": [[-1, 1, -1], [-1, 1, 3], [3, 1, -1]], "nearest_image_Å": 13.1}, "run_times": ["r²SCAN relaxation in VASP, with core levels and a triplet's single point, 3 runs (160 atoms): 1,478 to 2,269 s each on 16 vCPUs (AMD EPYC, Intel Xeon).", "r²SCAN relaxation of the perfect cell in VASP, with core levels (160 atoms): 335 s on 16 vCPUs (Intel Xeon).", "r²SCAN single point in VASP, and its Bader charges in critic2, 4 runs (160 atoms): 338 to 1,148 s each on 16 vCPUs (AMD EPYC, Intel Xeon).", "r²SCAN single points without a core hole and with each, in VASP, from a semilocal warm-up, 4 runs (160 atoms): 613 to 3,067 s each on 16 vCPUs (AMD EPYC).", "HSE06 single point without a core hole, in VASP, from a semilocal warm-up, 4 runs (160 atoms): 1,914 to 2,576 s each on 16 vCPUs (AMD EPYC, Intel Xeon).", "HSE06 single point with a core hole, in VASP, from a semilocal warm-up, 6 runs (160 atoms): 1,308 to 4,865 s each on 16 vCPUs (AMD EPYC, Intel Xeon).", "PBEsol single points without a core hole and with each, in VASP, from a semilocal warm-up, 4 runs (160 atoms): 439 to 1,528 s each on 16 vCPUs (AMD EPYC, Intel Xeon).", "PBEsol single point without a core hole, in VASP, from a semilocal warm-up (160 atoms): 353 s on 16 vCPUs (AMD EPYC)."]}